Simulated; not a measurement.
{"material": "amorphous SiO₂/largely crystalline HfO₂ with an oxide layer of 75% Ce and 25% Nb", "family": "dipole layers between amorphous silica and largely crystalline hafnia", "design": {"dopant": "Nb", "codopant": "Ce", "share": 75}, "added_cations_1e14_per_cm2": {"Ce": 5.44, "Nb": 1.81}, "method": "Learned potentials made this structure. NEP89 quenched the two films, and PET-MAD relaxed them, and then, with every mass set to 25 u, melted the middle of the stack at 5000 K, held it at 3200 K for 4.5 ps, cooled it to 1400 K in 9 ps and then to 100 K, and relaxed it. r²SCAN at 500 eV (PAW, Γ point, dipole correction) then relaxed it for up to 12 steps, towards 0.12 eV/Å. Atoms tagged 0 stayed where the potentials put them, and those tagged 2 moved as one body. The undoped stacks' and crystalline oxides' values were calculated beforehand in the DFT code, with the same PAW files. A threshold shift is the vacuum step of a blank, which is the same stack with a layer of HfO₂, less this stack's.", "check_against_measurements": "This method missed its check: for six elements, differences between mean shifts were 0.32 V off, where 0.25 was allowed and predicting no change gives 0.44. That supports a large change's direction, and not its size. The other quantities are unchecked. No measured shift was compared for Ce. No measured shift was compared for Nb.", "limits": "There is no silicon channel, gate metal or fixed charge, and the layer was put at the interface by hand. The potentials have no explicit long-range electrostatics. PET-MAD's energies favour large dipoles more than r²SCAN's do, so it probably exaggerates differences between layers. The slab's free faces can set its gap. The melt's height is fixed by an assumed volume for each oxide, which the added thickness mostly repeats.", "note": "This is one small glass. Its step scatters from glass to glass by 0.6 to 1.2 V, depending on the layer, so only the mean of many is a prediction. A state's shares are as the DFT code divides it among the atoms, and another division would give other shares.", "zero_of_the_shifts": "The blank only adds HfO₂ to HfO₂, which should shift nothing, yet its vacuum step lies 0.26 ± 0.05 V from that of the stack with no layer, for an unknown cause. So the zero of these shifts is unsure by about that much, and those from the blank were mostly more negative than the measured ones.", "threshold_shift_of_all_cells_V": {"mean": -0.548, "standard_error": 0.058, "cells": 121, "mean_from_the_stack_with_no_layer": -0.285}, "r2SCAN": {"vacuum_step_hafnia_less_silica_eV": -1.831, "slab_gap_eV": 1.765, "highest_filled_state_shares": {"O": 0.89, "Si": 0.01, "Hf": 0.01, "Nb": 0.0, "Ce": 0.08}, "lowest_empty_state_shares": {"O": 0.05, "Si": 0.0, "Hf": 0.0, "Nb": 0.0, "Ce": 0.95}, "threshold_shift_V": -0.097, "largest_force_left_eV_per_angstrom": 0.119, "dopants": {"Ce": {"effective_coordination_number": 5.63, "oxygen_bond_angstrom": 2.27, "share_of_its_oxygens_on_Si": 0.21, "share_of_its_oxygens_on_Hf": 0.5}, "Nb": {"effective_coordination_number": 3.56, "oxygen_bond_angstrom": 1.85, "share_of_its_oxygens_on_Si": 0.12, "share_of_its_oxygens_on_Hf": 0.25}}, "Si_O_Si_bridges": 44, "oxygens_on_one_Si": 8, "O_O_bonds": 0}, "structure_from_the_learned_potentials": {"cell_angstrom": [10.5, 10.5, 30.0], "elements": "O O O O Si O O Si Si Si O O Si O O O O Si Si O O O O O Si Si O Si O O O O O Si Si Si O Si Si Si Si O O O O O O Si O O O O O O O O O O Si Si Si O O Si O O Si O O O Si O O O O O Hf O O Hf O O O O Hf O O O O O O O Hf O Hf O Hf O O Hf O O Hf Hf Hf Hf O Hf Hf O O Hf O O Hf O O O O O O Hf Hf O Hf O O O O O Hf Hf Hf O O Hf O Hf O O Hf O O O O Nb O O O Ce O Ce O Ce O O O O Nb O O O O O Ce O O Ce Ce", "tags": "1011010000011000100100010110010101111111100011011001010111101110100100012111122221221221111122111222111211122112121221212111211212122222122112221111111111111111111111111", "positions_angstrom": [[0.805, 6.45, 13.068], [8.428, 9.501, 7.592], [1.071, 2.613, 9.902], [0.818, 4.495, 16.936], [6.46, 1.243, 6.116], [7.185, 6.752, 12.1], [7.334, 5.438, 5.833], [0.918, 10.482, 6.63], [5.293, 10.36, 8.361], [8.407, 6.592, 6.291], [3.147, 2.494, 6.199], [0.113, 5.593, 10.683], [6.609, 7.91, 11.182], [2.041, 4.934, 6.169], [6.105, 4.55, 8.083], [6.341, 0.931, 7.708], [5.25, 10.384, 9.97], [0.314, 2.493, 8.443], [7.405, 8.448, 8.288], [2.137, 10.12, 10.131], [0.814, 1.424, 7.353], [8.409, 8.034, 5.461], [5.873, 8.886, 7.899], [4.685, 5.152, 10.324], [0.693, 5.272, 7.037], [6.413, 0.102, 11.093], [3.551, 1.447, 11.386], [3.574, 0.929, 6.244], [9.287, 2.164, 8.836], [5.234, 2.776, 9.943], [3.861, 0.274, 7.72], [2.766, 9.605, 12.613], [2.281, 0.068, 5.732], [0.803, 9.517, 9.451], [7.986, 7.925, 15.914], [0.017, 5.277, 12.3], [2.582, 6.708, 10.391], [1.067, 6.587, 9.831], [9.079, 1.185, 10.096], [7.796, 6.11, 13.471], [2.442, 0.298, 11.588], [7.872, 6.982, 7.784], [10.147, 10.115, 5.682], [5.003, 0.852, 5.446], [6.601, 9.312, 12.017], [0.429, 8.056, 9.991], [0.218, 3.897, 7.702], [4.869, 2.335, 11.464], [1.205, 1.182, 12.144], [9.927, 5.966, 6.266], [1.153, 6.205, 8.265], [5.108, 7.618, 10.66], [7.592, 0.254, 5.456], [3.639, 4.748, 17.261], [3.555, 4.084, 8.21], [7.638, 0.559, 10.187], [4.907, 3.355, 12.696], [6.613, 5.3, 14.243], [0.518, 2.474, 11.48], [6.264, 4.364, 6.451], [4.05, 6.447, 11.026], [10.099, 10.462, 9.912], [3.861, 6.383, 12.613], [4.898, 4.13, 9.123], [9.434, 2.094, 11.389], [6.743, 2.852, 6.001], [3.355, 4.049, 6.584], [0.704, 3.787, 12.401], [0.94, 9.397, 7.834], [4.732, 4.597, 5.896], [8.635, 9.6, 5.983], [7.521, 8.281, 9.888], [4.527, 9.615, 22.739], [3.376, 1.01, 17.085], [0.529, 7.953, 20.654], [5.487, 6.059, 18.941], [7.455, 0.618, 16.856], [7.296, 0.869, 24.498], [1.998, 9.613, 22.532], [0.756, 2.615, 24.121], [7.296, 7.871, 24.51], [0.571, 4.398, 20.489], [7.296, 4.364, 24.504], [4.853, 4.369, 24.547], [4.287, 1.036, 18.978], [4.852, 7.863, 24.549], [4.532, 2.617, 22.733], [8.375, 7.893, 20.839], [8.42, 0.888, 20.889], [8.357, 4.27, 20.725], [4.557, 0.8, 14.478], [0.34, 6.363, 18.741], [6.001, 2.616, 24.127], [9.774, 9.615, 22.741], [4.318, 4.394, 19.25], [2.725, 6.088, 15.145], [6.956, 2.606, 20.341], [4.854, 0.868, 24.549], [7.247, 6.124, 22.549], [6.0, 9.615, 24.13], [7.428, 9.471, 15.805], [3.086, 7.866, 20.927], [9.696, 0.8, 19.162], [0.751, 6.116, 24.123], [1.671, 2.618, 20.451], [1.775, 9.629, 20.4], [3.131, 0.952, 20.81], [3.413, 7.865, 23.018], [5.996, 6.116, 24.13], [3.104, 4.338, 20.915], [2.946, 2.737, 18.887], [8.66, 7.867, 23.032], [0.61, 0.83, 20.684], [7.246, 9.617, 22.545], [6.981, 6.086, 20.375], [4.53, 6.118, 22.73], [10.108, 4.369, 24.552], [10.125, 9.94, 14.296], [2.049, 7.869, 24.496], [1.255, 1.475, 15.436], [9.776, 6.119, 22.737], [1.53, 6.204, 20.545], [7.066, 9.683, 20.497], [3.934, 7.644, 17.194], [3.416, 4.367, 23.015], [5.717, 0.046, 17.752], [5.87, 4.352, 20.706], [2.003, 2.618, 22.532], [8.297, 6.167, 18.874], [2.049, 4.362, 24.49], [4.253, 7.725, 19.202], [3.418, 0.866, 23.016], [8.664, 4.368, 23.03], [10.109, 0.867, 24.55], [9.779, 2.619, 22.738], [0.754, 9.613, 24.122], [0.4, 9.602, 18.791], [8.666, 0.867, 23.027], [2.049, 0.864, 24.486], [9.289, 7.923, 16.919], [9.523, 7.956, 19.027], [2.0, 6.122, 22.537], [10.107, 7.864, 24.554], [7.251, 2.621, 22.543], [8.224, 9.709, 18.854], [5.446, 2.351, 14.336], [0.335, 2.463, 18.78], [3.35, 9.592, 19.022], [6.061, 1.346, 12.055], [5.04, 6.042, 15.588], [5.848, 0.773, 20.424], [2.434, 7.718, 13.567], [4.456, 8.145, 14.678], [1.861, 6.417, 16.979], [9.518, 0.576, 16.989], [8.133, 2.22, 18.644], [5.878, 8.074, 20.352], [9.016, 5.175, 12.918], [0.418, 10.33, 15.761], [6.686, 7.068, 16.437], [4.399, 3.436, 15.333], [5.476, 2.742, 18.845], [8.367, 7.282, 14.455], [6.953, 1.944, 15.456], [2.414, 2.942, 16.537], [1.863, 8.954, 15.778], [2.878, 6.188, 19.095], [9.66, 4.356, 18.74], [4.146, 9.663, 16.078]]}, "structure_after_r2SCAN": {"cell_angstrom": [10.5, 10.5, 30.0], "elements": "O O O O Si O O Si Si Si O O Si O O O O Si Si O O O O O Si Si O Si O O O O O Si Si Si O Si Si Si Si O O O O O O Si O O O O O O O O O O Si Si Si O O Si O O Si O O O Si O O O O O Hf O O Hf O O O O Hf O O O O O O O Hf O Hf O Hf O O Hf O O Hf Hf Hf Hf O Hf Hf O O Hf O O Hf O O O O O O Hf Hf O Hf O O O O O Hf Hf Hf O O Hf O Hf O O Hf O O O O Nb O O O Ce O Ce O Ce O O O O Nb O O O O O Ce O O Ce Ce", "tags": "1011010000011000100100010110010101111111100011011001010111101110100100012111122221221221111122111222111211122112121221212111211212122222122112221111111111111111111111111", "positions_angstrom": [[0.85, 6.439, 13.042], [8.428, 9.501, 7.592], [1.08, 2.601, 9.897], [0.887, 4.53, 16.906], [6.46, 1.243, 6.116], [7.232, 6.773, 12.083], [7.334, 5.438, 5.833], [0.918, 10.482, 6.63], [5.293, 10.36, 8.361], [8.407, 6.592, 6.291], [3.147, 2.494, 6.199], [0.133, 5.598, 10.663], [6.635, 7.929, 11.174], [2.041, 4.934, 6.169], [6.105, 4.55, 8.083], [6.341, 0.931, 7.708], [5.245, 10.394, 9.974], [0.314, 2.493, 8.443], [7.405, 8.448, 8.288], [2.122, 10.132, 10.129], [0.814, 1.424, 7.353], [8.409, 8.034, 5.461], [5.873, 8.886, 7.899], [4.676, 5.155, 10.318], [0.693, 5.272, 7.037], [6.396, 0.118, 11.102], [3.53, 1.494, 11.346], [3.574, 0.929, 6.244], [9.287, 2.164, 8.836], [5.263, 2.786, 9.942], [3.861, 0.274, 7.72], [2.838, 9.647, 12.596], [2.281, 0.068, 5.732], [0.789, 9.526, 9.447], [8.035, 7.974, 15.861], [0.06, 5.277, 12.267], [2.591, 6.736, 10.411], [1.082, 6.601, 9.819], [9.073, 1.19, 10.097], [7.857, 6.126, 13.438], [2.451, 0.32, 11.569], [7.872, 6.982, 7.784], [10.147, 10.115, 5.682], [5.003, 0.852, 5.446], [6.593, 9.322, 12.021], [0.444, 8.063, 10.004], [0.218, 3.897, 7.702], [4.856, 2.362, 11.451], [1.21, 1.18, 12.152], [9.927, 5.966, 6.266], [1.153, 6.205, 8.265], [5.138, 7.623, 10.642], [7.592, 0.254, 5.456], [3.711, 4.815, 17.198], [3.555, 4.084, 8.21], [7.621, 0.602, 10.223], [4.884, 3.391, 12.673], [6.69, 5.31, 14.22], [0.53, 2.467, 11.467], [6.264, 4.364, 6.451], [4.074, 6.462, 11.008], [10.074, 10.452, 9.912], [3.906, 6.408, 12.602], [4.898, 4.13, 9.123], [9.446, 2.094, 11.393], [6.743, 2.852, 6.001], [3.355, 4.049, 6.584], [0.74, 3.791, 12.366], [0.94, 9.397, 7.834], [4.732, 4.597, 5.896], [8.635, 9.6, 5.983], [7.547, 8.31, 9.889], [4.53, 9.686, 22.675], [3.453, 1.072, 17.042], [0.543, 8.021, 20.583], [5.517, 6.122, 18.909], [7.486, 0.647, 16.824], [7.299, 0.94, 24.434], [2.001, 9.685, 22.469], [0.759, 2.687, 24.057], [7.298, 7.942, 24.446], [0.576, 4.471, 20.404], [7.298, 4.435, 24.441], [4.855, 4.441, 24.483], [4.318, 1.091, 18.933], [4.855, 7.935, 24.486], [4.534, 2.689, 22.67], [8.397, 7.962, 20.777], [8.439, 0.951, 20.829], [8.375, 4.331, 20.624], [4.567, 0.833, 14.465], [0.382, 6.437, 18.658], [6.004, 2.687, 24.063], [9.777, 9.686, 22.678], [4.347, 4.456, 19.198], [2.77, 6.111, 15.116], [6.98, 2.668, 20.274], [4.856, 0.939, 24.486], [7.25, 6.195, 22.486], [6.002, 9.686, 24.067], [7.474, 9.516, 15.746], [3.098, 7.927, 20.864], [9.72, 0.864, 19.111], [0.753, 6.187, 24.059], [1.688, 2.687, 20.385], [1.799, 9.694, 20.333], [3.148, 1.024, 20.742], [3.415, 7.937, 22.954], [5.998, 6.188, 24.067], [3.106, 4.406, 20.85], [2.968, 2.803, 18.819], [8.662, 7.939, 22.968], [0.634, 0.889, 20.625], [7.248, 9.688, 22.482], [7.018, 6.144, 20.31], [4.532, 6.189, 22.667], [10.111, 4.441, 24.488], [10.177, 9.93, 14.315], [2.052, 7.94, 24.433], [1.306, 1.434, 15.483], [9.778, 6.19, 22.674], [1.552, 6.27, 20.477], [7.088, 9.747, 20.436], [3.99, 7.693, 17.153], [3.418, 4.438, 22.951], [5.739, 0.048, 17.708], [5.886, 4.41, 20.654], [2.005, 2.69, 22.469], [8.343, 6.237, 18.814], [2.052, 4.434, 24.426], [4.287, 7.788, 19.158], [3.42, 0.937, 22.952], [8.666, 4.439, 22.966], [10.112, 0.938, 24.486], [9.781, 2.691, 22.674], [0.757, 9.685, 24.058], [0.442, 9.67, 18.707], [8.669, 0.938, 22.963], [2.052, 0.935, 24.422], [9.354, 8.007, 16.851], [9.552, 8.019, 18.969], [2.002, 6.194, 22.473], [10.109, 7.935, 24.49], [7.254, 2.693, 22.48], [8.251, 9.765, 18.791], [5.495, 2.352, 14.277], [0.346, 2.532, 18.743], [3.372, 9.649, 18.961], [6.015, 1.35, 12.082], [5.089, 6.072, 15.515], [5.872, 0.834, 20.363], [2.468, 7.743, 13.508], [4.516, 8.143, 14.657], [1.9, 6.486, 16.928], [9.539, 0.633, 16.958], [8.144, 2.257, 18.577], [5.904, 8.145, 20.3], [9.068, 5.183, 12.9], [0.439, 10.307, 15.793], [6.751, 7.112, 16.4], [4.484, 3.459, 15.297], [5.501, 2.802, 18.783], [8.431, 7.301, 14.419], [6.992, 1.951, 15.41], [2.495, 2.981, 16.475], [1.904, 8.932, 15.776], [2.913, 6.249, 19.035], [9.705, 4.419, 18.646], [4.184, 9.682, 16.05]]}, "run_times": ["melt and quench of 2 cells with the learned potential PET-MAD, 64 runs (169 atoms): 2,095 to 5,695 s each on 4 vCPUs (AMD EPYC, Intel Xeon).", "r²SCAN relaxation, 127 runs (169 atoms): 546 to 6,864 s each on 16 vCPUs (AMD EPYC, Intel Xeon).", "HSE06 single point, 4 runs (169 atoms): 672 to 1,962 s each on 16 vCPUs (AMD EPYC, Intel Xeon).", "r²SCAN relaxation, with no result as it passed its time limit: 21,604 s on 16 vCPUs (Intel Xeon)."]}